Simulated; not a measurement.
{"formula": "CrP3O9", "space_group": "P-6c2", "property": "band gap and magnetic moments under pressure", "method": {"name": "r²SCAN+U (U = 1 eV on Cr), from cells of slightly less and more volume with the shape and atoms relaxed, at 0 K", "program": "dft", "known_error": "In our tests of r²SCAN on nine mostly stiff crystals without moments, the gap's dE/d ln V was on average 1.0 eV from the measured one and its dE/dP 7 meV per GPa, though a soft crystal's error per GPa can be many times that, and those tests say nothing of a magnet's slopes."}, "notes": ["The remaining notes are on the crystal's structure and ground state.", "In our tests on oxides, the gap in r²SCAN with a U missed measured ones by 0.5 eV on average, and was about as often too wide as too narrow.", "r²SCAN+U can choose the wrong magnetic order, or give one to a crystal that really has none."], "caution": "Some of these results are doubtful; see the notes after them.", "structure": {"cell": {"a": 6.527, "c": 9.551}, "sites": [["Cr", "2a", 0, 0, 0], ["P", "6k", 0.1097, 0.3793, 0.25], ["O", "6k", 0.0902, 0.6118, 0.25], ["O", "12l", 0.0046, 0.2512, 0.1168]], "relaxed_in": "r²SCAN+U (U = 1 eV on Cr)", "starting_structure": "a calculated one from the Materials Project"}, "values": {"gap_slope_with_pressure_meV_per_GPa": 59.4, "gap_slope_with_log_volume_eV": -3.53, "least_direct_gap_slope_with_log_volume_eV": null, "log_moment_slope_with_log_volume": 0.0, "hydrostatic_bulk_modulus_GPa": 59.5}, "ground_state": {"method": "r²SCAN+U", "program": "dft", "energy_above_hull_meV_per_atom": 19, "band_gap_eV": 3.88, "magnetic_order": "antiferromagnetic"}, "notes_on_the_results": {"notes": ["With 2% less and more volume (steps of 0.02 in ln V), and the shape and atoms relaxed, in the same magnetic order, the pressure changes by +1.25 and −1.14 GPa, which is a bulk modulus of 59.5 GPa. Each 1% of volume changes a by 0.37% and c by 0.26%.", "The r²SCAN+U gap changes by +67 meV when squeezed and by −74 meV when stretched, so dE/d ln V is −3.53 eV and dE/dP is 59.4 meV per GPa.", "The least direct gap changes by +63 meV when squeezed and by −74 meV when stretched. Those make no single slope. The squeezed side alone gives a dE/d ln V of −3.17 eV and the stretched side −3.69, and neither counts as a result.", "The integral of the spin density's size, which is 0.24 μB per atom, changes by +0.01% when squeezed and by −0.01% when stretched, so d ln m/d ln V is 0.00.", "The remaining notes are on the crystal's structure and ground state.", "The crystal lies 19 meV per atom above another structure of this formula, a measured one (COD 2106239) in space group P2_1/c."]}, "run_times": {"this_property": ["r²SCAN+U relaxation in a fixed cell, 6 runs (52 atoms, 60 k-points, spin-polarised): from 72 s to 3.1 min (both of those: 5 steps) on 16 vCPUs, summing to 12 min.", "r²SCAN+U single point with band energies, 3 runs (52 atoms, 60 k-points, bands at 71 k-points, spin-polarised): 2.6 to 4.0 min each on 16 vCPUs (Intel Xeon), summing to 10 min.", "Together these used 6.1 vCPU-hours."]}}